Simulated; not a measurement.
{"formula": "Rb4SiTe4", "space_group": "P4_2/nmc", "property": "refractive index and optical absorption", "method": {"name": "r²SCAN+rVV10 by independent particles, moved to HSE06's gap, without excitons, local fields, phonons or spin–orbit coupling", "program": "dft", "known_error": "In our tests on 54 crystals with direct gaps over 1.2 eV, it missed the refractive index measured below the gap by 3% on average, while Abbe numbers were about a quarter too high, and absorption near the edge was often only half the measured."}, "notes": ["If p, d or f levels of Te form a band edge, spin–orbit coupling mixes them, which can brighten a weak or forbidden transition, though not one that parity forbids, and can shrink the spread between polarisations.", "The onsets share the error of HSE06's gap. In our tests on 150 semiconductors to which it gave 1 to 4 eV, HSE06 missed the measured gap by 0.3 eV on average, and was up to about 1 eV too narrow in ionic ones.", "Coordinates of k are in the reciprocal axes of the conventional cell.", "The remaining notes are on the crystal's structure and ground state.", "The gap in r²SCAN+rVV10 is typically 20 to 30% too narrow, by our tests.", "With spin–orbit coupling a gap in r²SCAN+rVV10 is usually too narrow, so it needn't be nearer the real one than the gap without."], "caution": "Some of these results are doubtful; see the notes after them.", "structure": {"origin_choice": 2, "cell": {"a": 10.085, "c": 7.509}, "sites": [["Rb", "8g", 0.25, 0.0218, 0.5808], ["Si", "2a", 0.75, 0.25, 0.75], ["Te", "8g", 0.25, 0.5394, 0.0667]], "relaxed_in": "r²SCAN+rVV10", "starting_structure": "a calculated one from the Alexandria database"}, "values": {"refractive_index_at_long_wavelengths": 2.09, "electronic_permittivity": 4.37, "refractive_index_at_589_nm": 2.23, "refractive_index_at_589_nm_by_polarisation": {"across c": 2.25, "along c": 2.21}, "birefringence_at_long_wavelengths": 0.029, "birefringence_at_589_nm": 0.04, "abbe_number": null, "onset_of_direct_absorption_at_1_per_μm_eV": 2.74, "onset_above_band_gap_eV": 0.26, "onset_of_direct_absorption_at_10_per_μm_eV": 3.27, "direct_absorption_at_589_nm_per_μm": 0, "efficiency_of_an_ideal_solar_cell_0.5_μm_thick_by_direct_absorption_percent": 7.9}, "ground_state": {"method": "r²SCAN+rVV10", "program": "dft", "energy_above_hull_meV_per_atom": 19, "magnetic_order": "none"}, "notes_on_the_results": {"notes": ["Every transition is moved up by 0.53 eV, which makes the least direct gap 2.53 eV, as in HSE06. The band gap in HSE06 is 2.49 eV, and without phonons nothing is absorbed between the two.", "The transition across r²SCAN+rVV10's least direct gap, at a point near k = (0, 0, 0.25), is weak: its Kane energy 2|p|²/m is 0.04 eV, as a mean over polarisations (0.05 across c and 0.00 along c). That is summed over the 3 transitions within about 0.03 eV of the lowest. The first transition at that point whose mean Kane energy is 1 eV or more lies 0.77 eV higher.", "Some polarisation reaches 1 per μm at 2.72 eV, and at 2.93 eV all of them do, a spread of 0.21 eV. By axis, it is first reached at 2.72 eV across c and 2.93 eV along c.", "Up to 10 eV, the mean ε₂, smoothed by 0.1 eV, has peaks of 2.2 at 3.5 eV, 9.7 at 5.7 eV and 6.0 at 6.8 eV.", "The mean index rises by 0.1524 from 656 to 486 nm, for an Abbe number of 8.1, which doesn't count, since the crystal absorbs at or near those wavelengths.", "Sunlight (AM1.5G) offers 6.4 mA/cm² above the band gap of 2.49 eV, of which a film 500 nm thick on a mirror, with no reflection at its front, absorbs 3.9. With only the radiative loss of a perfect absorber with that gap, a film's efficiency would be 7.9%.", "Spin–orbit coupling, which is left out, narrows the least direct gap by 0.12 eV, and may move the onsets by as much.", "The remaining notes are on the crystal's structure and ground state.", "The crystal lies 19 meV per atom above another structure of this formula, one built by analogy with a form of Cs₄SiTe₄, in space group P-43n."]}, "run_times": {"this_property": ["HSE06 single point with band energies (18 atoms, 3×3×3 k-mesh, bands at 7 k-points): 38 s on 32 vCPUs (AMD EPYC).", "r²SCAN+rVV10 single point with independent-particle optics (18 atoms, 24 k-points, 12-point k-mesh for the optics, 230 bands, k·p interpolation between the k-points): 3.1 min on 4 vCPUs (Intel Xeon).", "r²SCAN+rVV10 single point with independent-particle optics (18 atoms, 24 k-points, 1 k-point for the optics, 41 empty bands): 1.7 min on 4 vCPUs (Intel Xeon).", "Together these used 40 vCPU-minutes."]}}